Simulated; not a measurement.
{"series": "Responses to fields and strains: AlN with 3n Zn on cation sites and n anion vacancies, in a cell of 48 formula units, stress-free", "what_changes": "the number n", "about": "These values are gathered from the members' own records, and the series may have further members that aren't given here. A pair of members is compared in the methods that have both. The methods disagree on it if two put it in opposite orders, each by more than any stated margin, and it's otherwise too close to tell if one is within that margin. Signs are counted likewise. A percentage is null where the mean size is within the margin. Agreement between methods doesn't show that they're right.", "quantities": [{"quantity": "the wurtzite phase's static permittivity along c", "methods_and_checks": ["DFT, for one domain at 0 K, from structures that the learned potential PET-MAD proposed. Each functional has its own relaxations. Against measurements, the static permittivity of stress-free cells in r²SCAN+rVV10 had errors of −35 to +15% (9 values) in AlN and its alloys."], "members": [{"member": "n = 0 (Al48N48)", "r²SCAN+rVV10": 9.15, "r²SCAN": 9.17, "PBEsol": 9.79, "LDA": 9.53, "HSE06": 9.15}, {"member": "n = 1 (Al45Zn3N47)", "r²SCAN+rVV10": 9.55, "r²SCAN": 9.54, "PBEsol": 10.29, "LDA": 10.0, "HSE06": 9.41}, {"member": "n = 2 (Al42Zn6N46)", "r²SCAN+rVV10": 9.6, "r²SCAN": 9.58, "PBEsol": 10.3, "LDA": 10.02, "HSE06": 9.37}, {"member": "n = 3 (Al39Zn9N45)", "r²SCAN+rVV10": 9.74, "r²SCAN": 9.71, "PBEsol": 10.41, "LDA": 10.11, "HSE06": 9.43}], "agreement": {"margin": 0.05, "all methods": {"on_each_member's_sign": {"agree": 4, "disagree": 0}, "on_each_pair's_order": {"agree": 4, "disagree": 0, "too_close_to_tell": 2}}, "r²SCAN against r²SCAN+rVV10": {"on_each_member's_sign": {"agree": 4, "disagree": 0}, "on_each_pair's_order": {"agree": 5, "disagree": 0, "too_close_to_tell": 1}, "mean_difference": -0.01, "mean_absolute_difference_as_percent_of_the_mean_size": 0.2, "mean_absolute_difference_in_changes_between_members_as_percent_of_their_mean_size": 8.8}, "PBEsol against r²SCAN+rVV10": {"on_each_member's_sign": {"agree": 4, "disagree": 0}, "on_each_pair's_order": {"agree": 5, "disagree": 0, "too_close_to_tell": 1}, "mean_difference": 0.687, "mean_absolute_difference_as_percent_of_the_mean_size": 7.2, "mean_absolute_difference_in_changes_between_members_as_percent_of_their_mean_size": 18.1}, "LDA against r²SCAN+rVV10": {"on_each_member's_sign": {"agree": 4, "disagree": 0}, "on_each_pair's_order": {"agree": 5, "disagree": 0, "too_close_to_tell": 1}, "mean_difference": 0.405, "mean_absolute_difference_as_percent_of_the_mean_size": 4.3, "mean_absolute_difference_in_changes_between_members_as_percent_of_their_mean_size": 15.4}, "HSE06 against r²SCAN+rVV10": {"on_each_member's_sign": {"agree": 4, "disagree": 0}, "on_each_pair's_order": {"agree": 4, "disagree": 0, "too_close_to_tell": 2}, "mean_difference": -0.17, "mean_absolute_difference_as_percent_of_the_mean_size": 1.8, "mean_absolute_difference_in_changes_between_members_as_percent_of_their_mean_size": 56.0}}}, {"quantity": "the wurtzite phase's e33, in C/m²", "methods_and_checks": ["DFT, for one domain at 0 K, from structures that the learned potential PET-MAD proposed. Each functional has its own relaxations. Against measurements, the constants e of stress-free cells in r²SCAN+rVV10 had errors of −13 to +24% (14 values) in AlN and its alloys."], "members": [{"member": "n = 0 (Al48N48)", "r²SCAN+rVV10": 1.51, "r²SCAN": 1.46, "PBEsol": 1.59, "LDA": 1.64, "HSE06": 1.53}, {"member": "n = 1 (Al45Zn3N47)", "r²SCAN+rVV10": 1.56, "r²SCAN": 1.51, "PBEsol": 1.64, "LDA": 1.7, "HSE06": 1.56}, {"member": "n = 2 (Al42Zn6N46)", "r²SCAN+rVV10": 1.45, "r²SCAN": 1.4, "PBEsol": 1.51, "LDA": 1.57, "HSE06": 1.44}, {"member": "n = 3 (Al39Zn9N45)", "r²SCAN+rVV10": 1.4, "r²SCAN": 1.35, "PBEsol": 1.44, "LDA": 1.49, "HSE06": 1.37}], "agreement": {"margin": 0.015, "all methods": {"on_each_member's_sign": {"agree": 4, "disagree": 0}, "on_each_pair's_order": {"agree": 6, "disagree": 0}}, "r²SCAN against r²SCAN+rVV10": {"on_each_member's_sign": {"agree": 4, "disagree": 0}, "on_each_pair's_order": {"agree": 6, "disagree": 0}, "mean_difference": -0.05, "mean_absolute_difference_as_percent_of_the_mean_size": 3.4, "mean_absolute_difference_in_changes_between_members_as_percent_of_their_mean_size": 0.0}, "PBEsol against r²SCAN+rVV10": {"on_each_member's_sign": {"agree": 4, "disagree": 0}, "on_each_pair's_order": {"agree": 6, "disagree": 0}, "mean_difference": 0.065, "mean_absolute_difference_as_percent_of_the_mean_size": 4.4, "mean_absolute_difference_in_changes_between_members_as_percent_of_their_mean_size": 25.9}, "LDA against r²SCAN+rVV10": {"on_each_member's_sign": {"agree": 4, "disagree": 0}, "on_each_pair's_order": {"agree": 6, "disagree": 0}, "mean_difference": 0.12, "mean_absolute_difference_as_percent_of_the_mean_size": 8.1, "mean_absolute_difference_in_changes_between_members_as_percent_of_their_mean_size": 29.6}, "HSE06 against r²SCAN+rVV10": {"on_each_member's_sign": {"agree": 4, "disagree": 0}, "on_each_pair's_order": {"agree": 6, "disagree": 0}, "mean_difference": -0.005, "mean_absolute_difference_as_percent_of_the_mean_size": 1.0, "mean_absolute_difference_in_changes_between_members_as_percent_of_their_mean_size": 29.6}}}, {"quantity": "the wurtzite phase's d33 with its plane clamped, in pm/V", "methods_and_checks": ["DFT, for one domain at 0 K, from structures that the learned potential PET-MAD proposed. Each functional has its own relaxations. Against measurements, the constants d of stress-free cells in r²SCAN+rVV10 had errors of −22 to +28% (9 values) in AlN and its alloys."], "members": [{"member": "n = 0 (Al48N48)", "r²SCAN+rVV10": 3.92, "r²SCAN": 3.81, "PBEsol": 4.48, "LDA": 4.43, "HSE06": 4.02}, {"member": "n = 1 (Al45Zn3N47)", "r²SCAN+rVV10": 4.45, "r²SCAN": 4.29, "PBEsol": 5.09, "LDA": 5.02, "HSE06": 4.47}, {"member": "n = 2 (Al42Zn6N46)", "r²SCAN+rVV10": 4.37, "r²SCAN": 4.22, "PBEsol": 4.91, "LDA": 4.85, "HSE06": 4.33}, {"member": "n = 3 (Al39Zn9N45)", "r²SCAN+rVV10": 4.61, "r²SCAN": 4.43, "PBEsol": 5.09, "LDA": 5.0, "HSE06": 4.52}], "agreement": {"margin": 0.05, "all methods": {"on_each_member's_sign": {"agree": 4, "disagree": 0}, "on_each_pair's_order": {"agree": 5, "disagree": 0, "too_close_to_tell": 1}}, "r²SCAN against r²SCAN+rVV10": {"on_each_member's_sign": {"agree": 4, "disagree": 0}, "on_each_pair's_order": {"agree": 6, "disagree": 0}, "mean_difference": -0.15, "mean_absolute_difference_as_percent_of_the_mean_size": 3.5, "mean_absolute_difference_in_changes_between_members_as_percent_of_their_mean_size": 10.2}, "PBEsol against r²SCAN+rVV10": {"on_each_member's_sign": {"agree": 4, "disagree": 0}, "on_each_pair's_order": {"agree": 5, "disagree": 0, "too_close_to_tell": 1}, "mean_difference": 0.555, "mean_absolute_difference_as_percent_of_the_mean_size": 12.8, "mean_absolute_difference_in_changes_between_members_as_percent_of_their_mean_size": 23.3}, "LDA against r²SCAN+rVV10": {"on_each_member's_sign": {"agree": 4, "disagree": 0}, "on_each_pair's_order": {"agree": 5, "disagree": 0, "too_close_to_tell": 1}, "mean_difference": 0.487, "mean_absolute_difference_as_percent_of_the_mean_size": 11.2, "mean_absolute_difference_in_changes_between_members_as_percent_of_their_mean_size": 26.5}, "HSE06 against r²SCAN+rVV10": {"on_each_member's_sign": {"agree": 4, "disagree": 0}, "on_each_pair's_order": {"agree": 5, "disagree": 0, "too_close_to_tell": 1}, "mean_difference": -0.0025, "mean_absolute_difference_as_percent_of_the_mean_size": 1.4, "mean_absolute_difference_in_changes_between_members_as_percent_of_their_mean_size": 29.3}}}, {"quantity": "the wurtzite phase's thickness coupling kt², in %", "methods_and_checks": ["DFT, for one domain at 0 K, from structures that the learned potential PET-MAD proposed. Each functional has its own relaxations. Against measurements, the coupling of stress-free cells in r²SCAN+rVV10 had errors of −4 to +94% (7 values) in AlN and its alloys."], "members": [{"member": "n = 0 (Al48N48)", "r²SCAN+rVV10": 6.8, "r²SCAN": 6.4, "PBEsol": 7.6, "LDA": 7.9, "HSE06": 7.1}, {"member": "n = 1 (Al45Zn3N47)", "r²SCAN+rVV10": 7.6, "r²SCAN": 7.1, "PBEsol": 8.4, "LDA": 8.8, "HSE06": 7.7}, {"member": "n = 2 (Al42Zn6N46)", "r²SCAN+rVV10": 7.0, "r²SCAN": 6.5, "PBEsol": 7.5, "LDA": 7.9, "HSE06": 7.0}, {"member": "n = 3 (Al39Zn9N45)", "r²SCAN+rVV10": 7.0, "r²SCAN": 6.5, "PBEsol": 7.4, "LDA": 7.7, "HSE06": 6.9}], "agreement": {"margin": 0.15, "all methods": {"on_each_member's_sign": {"agree": 4, "disagree": 0}, "on_each_pair's_order": {"agree": 3, "disagree": 1, "too_close_to_tell": 2}}, "r²SCAN against r²SCAN+rVV10": {"on_each_member's_sign": {"agree": 4, "disagree": 0}, "on_each_pair's_order": {"agree": 3, "disagree": 0, "too_close_to_tell": 3}, "mean_difference": -0.475, "mean_absolute_difference_as_percent_of_the_mean_size": 6.7, "mean_absolute_difference_in_changes_between_members_as_percent_of_their_mean_size": 12.5}, "PBEsol against r²SCAN+rVV10": {"on_each_member's_sign": {"agree": 4, "disagree": 0}, "on_each_pair's_order": {"agree": 3, "disagree": 1, "too_close_to_tell": 2}, "mean_difference": 0.625, "mean_absolute_difference_as_percent_of_the_mean_size": 8.8, "mean_absolute_difference_in_changes_between_members_as_percent_of_their_mean_size": 62.5}, "LDA against r²SCAN+rVV10": {"on_each_member's_sign": {"agree": 4, "disagree": 0}, "on_each_pair's_order": {"agree": 3, "disagree": 1, "too_close_to_tell": 2}, "mean_difference": 0.975, "mean_absolute_difference_as_percent_of_the_mean_size": 13.7, "mean_absolute_difference_in_changes_between_members_as_percent_of_their_mean_size": 70.8}, "HSE06 against r²SCAN+rVV10": {"on_each_member's_sign": {"agree": 4, "disagree": 0}, "on_each_pair's_order": {"agree": 3, "disagree": 1, "too_close_to_tell": 2}, "mean_difference": 0.075, "mean_absolute_difference_as_percent_of_the_mean_size": 1.8, "mean_absolute_difference_in_changes_between_members_as_percent_of_their_mean_size": 54.2}}}, {"quantity": "the wurtzite phase's C33, in GPa", "methods_and_checks": ["DFT, for one domain at 0 K, from structures that the learned potential PET-MAD proposed. Each functional has its own relaxations. Against measurements, the stiffness of stress-free cells in r²SCAN+rVV10 had errors of −16 to +14% (19 values) in AlN and its alloys."], "members": [{"member": "n = 0 (Al48N48)", "r²SCAN+rVV10": 384.0, "r²SCAN": 384.0, "PBEsol": 354.0, "LDA": 371.0, "HSE06": 381.0}, {"member": "n = 1 (Al45Zn3N47)", "r²SCAN+rVV10": 351.0, "r²SCAN": 351.0, "PBEsol": 323.0, "LDA": 338.0, "HSE06": 349.0}, {"member": "n = 2 (Al42Zn6N46)", "r²SCAN+rVV10": 333.0, "r²SCAN": 333.0, "PBEsol": 308.0, "LDA": 323.0, "HSE06": 331.0}, {"member": "n = 3 (Al39Zn9N45)", "r²SCAN+rVV10": 304.0, "r²SCAN": 305.0, "PBEsol": 283.0, "LDA": 298.0, "HSE06": 303.0}], "agreement": {"margin": 1.5, "all methods": {"on_each_member's_sign": {"agree": 4, "disagree": 0}, "on_each_pair's_order": {"agree": 6, "disagree": 0}}, "r²SCAN against r²SCAN+rVV10": {"on_each_member's_sign": {"agree": 4, "disagree": 0}, "on_each_pair's_order": {"agree": 6, "disagree": 0}, "mean_difference": 0.25, "mean_absolute_difference_as_percent_of_the_mean_size": 0.1, "mean_absolute_difference_in_changes_between_members_as_percent_of_their_mean_size": 1.2}, "PBEsol against r²SCAN+rVV10": {"on_each_member's_sign": {"agree": 4, "disagree": 0}, "on_each_pair's_order": {"agree": 6, "disagree": 0}, "mean_difference": -26.0, "mean_absolute_difference_as_percent_of_the_mean_size": 7.6, "mean_absolute_difference_in_changes_between_members_as_percent_of_their_mean_size": 11.6}, "LDA against r²SCAN+rVV10": {"on_each_member's_sign": {"agree": 4, "disagree": 0}, "on_each_pair's_order": {"agree": 6, "disagree": 0}, "mean_difference": -10.5, "mean_absolute_difference_as_percent_of_the_mean_size": 3.1, "mean_absolute_difference_in_changes_between_members_as_percent_of_their_mean_size": 9.3}, "HSE06 against r²SCAN+rVV10": {"on_each_member's_sign": {"agree": 4, "disagree": 0}, "on_each_pair's_order": {"agree": 6, "disagree": 0}, "mean_difference": -2.0, "mean_absolute_difference_as_percent_of_the_mean_size": 0.6, "mean_absolute_difference_in_changes_between_members_as_percent_of_their_mean_size": 2.3}}}]}